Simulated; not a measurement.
{"formula": "HgCd2Se3", "space_group": "Cc", "property": "spontaneous polarisation and its reversal", "method": {"name": "r²SCAN+rVV10, by the Berry phase along a path from a relaxed non-polar structure, at 0 K", "program": "The DFT code, with our own scripts for that structure, the path, the branch and the barrier", "known_error": "The error of these figures isn't known, since our tests against measurement counted no such run."}, "notes": ["Of six far references that were found, DFT was given only the two that a learned potential, PET-OMat, chose after relaxing each itself. No value here is the potential's.", "References were sought only in the crystal's primitive cell. An antipolar order that needs a larger cell wasn't tried, and could lie far lower, even below the crystal.", "The search can miss a real ferroelectric, as in our tests it did NaNO₂, which reverses by turning its groups.", "Spin–orbit coupling, which the path leaves out, may narrow the gap along it, and if it closes the gap the polarisation doesn't hold.", "The remaining notes are on the crystal's structure and ground state.", "With spin–orbit coupling a gap in r²SCAN+rVV10 is usually too narrow, so it needn't be nearer the real one than the gap without."], "caution": "Some of these results are doubtful; see the notes after them.", "structure": {"cell": {"a": 7.488, "b": 12.97, "c": 7.495, "beta": 109.52}, "sites": [["Hg", "4a", 0, 0.0839, 0], ["Cd", "4a", 0.0005, 0.25, 0.5007], ["Cd", "4a", 0.4986, 0.083, 0.5007], ["Se", "4a", 0.3732, 0.4159, 0.1234], ["Se", "4a", 0.3744, 0.2486, 0.627], ["Se", "4a", 0.3773, 0.0836, 0.127]], "relaxed_in": "r²SCAN+rVV10", "starting_structure": "a calculated one from the Alexandria database"}, "values": {"spontaneous_polarisation_μC_per_cm2": null, "switching_barrier_upper_bound_meV_per_atom": null, "polar_well_depth_upper_bound_meV_per_atom": null, "ideal_switching_field_upper_bound_MV_per_cm": null}, "ground_state": {"method": "r²SCAN+rVV10", "program": "dft", "energy_above_hull_meV_per_atom": 12, "magnetic_order": "none"}, "notes_on_the_results": {"notes": ["This run failed a check, so its figures are only in these notes, as calculated, and aren't given as values. The route that was found is so long and so high that it says little of the crystal's own polarisation.", "The polarisation came out as 49.3 μC/cm², along [0.33 0 1]. The polarisation is the change from the reference, a non-polar structure halfway to the reversed crystal, on the one branch that the Berry phase follows over 10 points of a path from there to the crystal, which are interpolated and not relaxed. It is the charge that this route carries, and one that moves other atoms, or turns whole molecules, can give another size or the opposite sign.", "Relaxed with its symmetry held, the reference has space group C2/c, and came out 352 meV per atom above the crystal.", "With its own axes and origin, it has a = 7.31 Å, b = 13.895 Å, c = 7.284 Å and beta = 101.55°, with Hg at 4a (0, 0, 0), Cd at 4b (0, 0.5, 0), Cd at 4c (0.25, 0.25, 0), Se at 4e (0, 0.1186, 0.25), Se at 4e (0, 0.3773, 0.25) and Se at 4e (0, 0.6791, 0.25).", "From the reference to the crystal, the crystal's sites move along the polarisation by Hg +0.88, Cd1 +0.88, Cd2 +0.88, Se1 −0.02, Se2 +0.01 and Se3 +0.01 Å, measured from the mean of the Se atoms. The largest shift in any direction is 1.53 Å, of Hg.", "Barrier to reversal: 352 meV per atom, since the reference is the top of the path. Another route could be easier.", "Ideal switching field: 71.8 MV/cm, from the path's steepest slope of the energy against the polarisation, with the whole crystal turning over at once. Real crystals switch at far lower fields, by moving the walls between domains, if they don't break down first.", "The path has a gap at every point that was calculated, and the reference's is 0.22 eV.", "Another reference, in space group P-1, lies 124 meV per atom above the crystal, so the polar well is at most that deep. Its unrelaxed path's barrier is 407 meV per atom. By that route the polarisation would be 52.3 μC/cm² along [0.67 0 1], since other atoms end in other places, and so more or less charge is carried across the crystal.", "The search found only far references, which take a large shear, or a shift of over 1.2 Å for some atom or 0.56 Å as a root mean square. A real crystal may well not switch by so long a route.", "A path with a barrier of over 300 meV per atom doesn't show that a field could reverse the crystal.", "The remaining notes are on the crystal's structure and ground state.", "In r²SCAN+rVV10, a gap as narrow as this crystal's is often half the real one, or less."]}, "run_times": {"this_property": ["The learned potential PET-OMat, screening of polarisation-switching paths (12 atoms, 6 paths): 28 s on 4 vCPUs (AMD EPYC).", "r²SCAN+rVV10 relaxation, 5 runs (12 atoms): from 15 s (60 k-points, 3 steps) to 1.7 min (4×4×4 k-mesh, 18 steps) on 16 vCPUs (Intel Xeon), summing to 3.5 min.", "r²SCAN+rVV10 single point (12 atoms, 144 k-points): 21 s on 16 vCPUs (Intel Xeon).", "r²SCAN+rVV10 single point with band energies, 5 runs (12 atoms): from 11 s (36 k-points, bands at 30 k-points) to 22 s (36 k-points, bands at 125 k-points) on 16 vCPUs (Intel Xeon), summing to 79 s.", "r²SCAN+rVV10 single point with Berry-phase polarisation, 11 runs (12 atoms, 100 k-points): 15 to 45 s each on 16 vCPUs, summing to 4.9 min.", "r²SCAN+rVV10 single point with Berry-phase polarisation, 10 runs (12 atoms, 4×4×4 k-mesh): 30 to 59 s each on 4 vCPUs (Intel Xeon), summing to 6.5 min.", "Together these used 3.1 vCPU-hours."]}}